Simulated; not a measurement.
{"formula": "Ni2SbO3", "space_group": "P-1", "property": "effective masses", "method": {"name": "r²SCAN+U without spin–orbit coupling or phonons, as the bare bands' conductivity masses, averaged over each edge's carriers at 300 K", "program": "The DFT code and BoltzTraP2 26.3.1"}, "notes": ["A carrier's mass is the harmonic mean over directions.", "The distance to the next band is the least at one k-point, among the states within 0.1 eV of the edge.", "The moments are held in their order, which a real crystal may have lost at 300 K. Another order, even of nearly the same energy, can halve or double a heavy mass.", "These masses can depend strongly on the U, and with the same U two codes differed by a quarter in one of our tests. Real carriers in such a crystal may hop as small polarons, which are left out.", "The remaining notes are on the crystal's structure and ground state.", "In our tests on oxides of divalent Mn or Ni, the gap in r²SCAN with a U was mostly too narrow, by up to 1.8 eV.", "r²SCAN+U can choose the wrong magnetic order, or give one to a crystal that really has none."], "caution": "Some of these results are doubtful; see the notes after them.", "structure": {"cell": {"a": 5.161, "b": 5.95, "c": 6.123, "alpha": 105.6, "beta": 100.51, "gamma": 107.65}, "sites": [["Ni", "2i", 0.2276, 0.0283, 0.3949], ["Ni", "2i", 0.2389, 0.5369, 0.4222], ["Sb", "2i", 0.3166, 0.1168, 0.9211], ["O", "2i", 0.0368, 0.7704, 0.5405], ["O", "2i", 0.4311, 0.312, 0.2844], ["O", "2i", 0.4388, 0.7982, 0.2891]], "relaxed_in": "r²SCAN+U (U = 2.4 eV on Ni)", "starting_structure": "a calculated one from the Alexandria database"}, "values": {"electron_mass_mₑ": 0.74, "electron_masses_by_direction_mₑ": {"at 25° from [1−10]": 0.34, "at 15° from [011]": 1.4, "at 15° from [110]": 2.6}, "electron_density_of_states_mass_mₑ": 1.0, "effective_density_of_conduction_states_at_300_K_per_cm3": 2.7e+19, "distance_to_the_next_conduction_band_of_its_spin_eV": 0.56, "hole_mass_mₑ": 3.3, "hole_masses_by_direction_mₑ": {"at 11° from c": 1.8, "at 22° from a": 3.7, "at 11° from the normal to the ac plane": 10}, "hole_density_of_states_mass_mₑ": 5.5, "effective_density_of_valence_states_at_300_K_per_cm3": 3.2e+20, "distance_to_the_next_valence_band_of_its_spin_eV": 0.0}, "ground_state": {"method": "r²SCAN+U", "program": "dft", "energy_above_hull_meV_per_atom": 316, "magnetic_order": "antiferromagnetic"}, "notes_on_the_results": {"notes": ["HSE06 puts a band edge in another valley, so the masses may differ from these.", "The magnetic cell is twice as large as the crystal's primitive cell. That folds the bands, so the next band can be the same one, brought from another wavevector.", "The remaining notes are on the crystal's structure and ground state.", "The lowest calculated mixture of competing phases rests on the fitted energy of Ni, with which that metal's compounds are usually off by 0.1 eV for each of its atoms, and seldom by over 0.3. Alloys and other metal-rich compounds of Ni are left out in r²SCAN+U, and one of them might lower the mixture."], "on_the_method": {"known_error": "We have no test on magnets or on bands as narrow as its holes', whose masses depend strongly on the functional and the U, and whose real carriers often hop as small polarons."}}, "run_times": {"this_property": ["r²SCAN+U single point with band energies, 6 runs (24 atoms, 120 k-points, spin-polarised): from 27 s (bands at 1 k-point) to 3.1 min (bands at 320 k-points) on 16 vCPUs (AMD EPYC), summing to 9.1 min.", "BoltzTraP2, band interpolation and Boltzmann transport (24 atoms, 8 bands, 594 irreducible k-points): 11 s on 4 vCPUs (AMD EPYC).", "Together these used 2.4 vCPU-hours."]}}